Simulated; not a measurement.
{"title": "Electromigration: the electrons' wind on Al as it jumps into a vacancy of AuAl", "method": "Plane-wave PAW DFT, at 570 eV with a Fermi–Dirac smearing of 0.1 eV and no spin–orbit coupling, in a cell of 128 sites at the cold lattice. r²SCAN relaxed this named jump's ends, from shaken starts, and its path, by a nudged elastic band of five images that also tried three routes to the side, and searched its start and top for lower electronic states. Other routes through the crystal weren't searched here. On a spline through that band, and with no further relaxation, 13 images (half of them by symmetry) gave self-consistent Hamiltonians on 4×4×4 k-points, which the program projected on s, p and d orbitals on 2×2×2. The highest energy is that of a parabola through the top three. The wind is from our own script, and not from that program. It sets each Hamiltonian into the infinite crystal, solves for the scattered waves at the Fermi level (broadened by 0.06 eV) to all orders, fills them as a current would with one relaxation time for all, and sums their work on the atom and its yielding neighbours. Between images it interpolates the Hamiltonians by a cubic, and takes more points of that wherever the force peaks. PBEsol, RPBE and LAK take the same path, scaled to each one's own volume of the crystal, and start from the same spin state. This is a jump in the bulk, whereas atoms in a thin line mostly move along its boundaries and faces. LAK's energies aren't given.", "our tests": "From cells of 64 sites to ones of 108 or 125, r²SCAN's K changed by 1 to 11% for the own atoms of Al, Cu and Mo, by 9 µΩ·cm (over half of a value near zero) for Rh's, and by 40% for Ni in NiAl. From about 100 sites to twice as many, it changed by 7% for that jump and by 4% for one of Al in CuAl2. Twice as many images changed it by 2% or less for Mn in Cu and Nb in Al3Nb, by 3 and 12 µΩ·cm (17% and nearly all, of values near zero) for Ir in IrAl and Rh in RhSi, and by 6 to 48% for Co in Cu, Rh, Ir, W and Co2Si, whose electronic state seems to switch on the way. A band of 11 images changed it by at most 5% in five crooked jumps, and twice the broadening raised Mo's by 11%. On unrelaxed jumps in PBEsol, a rough second route through the program's own linear response gave the force at the top within about 15% in Cu and Al and 35% in Mo. The single relaxation time is untested, and matters most where electrons and holes nearly cancel.", "lab check": "This method missed its lab check. Against 14 firmly measured effective charges times resistivities, nearly all in noble or simple metals, the main method had the wrong sign in 1 (sodium, whose cold cell distorted), and erred by a factor of 1.7 on average, with a wrong sign counted as tenfold. Against 14 less certain ones it had the wrong sign in 4, and the factor was 3.3. In transition metals its sign was wrong in 3 of 4. Most measurements include the direct force, and laboratories differ severalfold. We found none for Ru, Mo, Rh, Ir, W or a compound.", "host": {"formula": "AuAl", "structure": "space group P2_1/m", "space group": "P2_1/m (11)", "a, b and c in r²SCAN, Å": [6.327, 3.428, 6.341], "α, β and γ, degrees": [90.0, 92.1, 90.0]}, "jump": {"sites": "from the Al site 2e (number 1) to another", "length, Å": 3.43, "in units of a, b and c": [0.0, -1.0, 0.0], "its path, in r²SCAN": "With its copies this jump leads only along chains. The path bends 0.6 Å off the straight line. It passes through a well 0.1 eV deep, and so is really more than one hop."}, "result": {"about": "K is the current's work over the whole jump, divided by the jump's length, the charge e and the current density. It's negative where the atom is pushed along the electrons' flow, towards the anode, and K over the metal's resistivity is the wind's part of this jump's effective charge Z*. The field's direct force isn't in it. An element's measured Z* combines all the jumps that carry it through the crystal, and a solute's also has the flow of vacancies around it.", "the wind's coefficient K, in µΩ·cm, for a current along the jump": {"r²SCAN": -91, "PBEsol": -78, "RPBE": -93, "LAK": -110}, "K with the Fermi level 0.05 eV lower and higher, in r²SCAN": [-90, -91], "direction": "As calculated, with the current along the jump, the wind pushes it along the electrons' flow in each method, and their range is 34% of their mean.", "the size of its mean force at 10 MA/cm², in r²SCAN, eV/µm": 0.091, "the highest energy over the start, with no current, eV": {"r²SCAN": 0.51, "PBEsol": 0.55, "RPBE": 0.47}, "rates": {"about": "The common logarithm of (kT/h) exp(−E/kT), per second, for this jump once the vacancy is there, with the highest energy as E. The prefactor is assumed, so it may be a power of ten or two off. In our tests, larger cells changed such barriers by up to 7%, or by up to about 2.5 powers of ten at 105 °C.", "105 °C": {"r²SCAN": 6.1, "PBEsol": 5.6, "RPBE": 6.6}, "400 °C": {"r²SCAN": 9.3, "PBEsol": 9.0, "RPBE": 9.6}}}, "along the path, in r²SCAN": {"the atom's progress along the jump at each image, Å": [0.06, 0.26, 0.5, 0.78, 1.1, 1.41, 1.71, 2.02, 2.32, 2.64, 2.92, 3.16, 3.37], "energy at each image, eV": [0.0, 0.06, 0.21, 0.42, 0.51, 0.45, 0.4, 0.45, 0.51, 0.42, 0.21, 0.06, 0.0], "K in each stretch between images, µΩ·cm": [0, -21, -66, -125, -152, -149, -149, -152, -126, -66, -21, 0], "its nearest atoms in r²SCAN, Å": {"at the start": ["1 Au at 2.58", "1 Au at 2.63", "1 Au at 2.64", "1 Au at 2.67", "1 Au at 2.70", "1 Au at 2.78", "1 Al at 2.92", "1 Al at 3.00"], "at the top": ["1 Au at 2.48", "1 Au at 2.52", "1 Au at 2.59", "1 Au at 2.64", "1 Al at 2.66"]}, "the whole defect's resistivity, µΩ·cm per at.%": {"by our script, with Ziman's formula, along the jump": {"at the start": 12.2, "at the middle image": 14.4}, "at the start, as a mean over directions": {"by that formula": 14.3, "by the program's own solver, in r²SCAN": 13.2}}}, "series": ["The electrons' wind on the host atoms in conductors for wiring"], "structures, in r²SCAN": {"crystal": {"primitive vectors, Å": [[0.0, -3.4282, 0.0], [-6.3267, 0.0, -0.0084], [0.2386, 0.0, -6.3361]], "atoms, Å": ["Al -0.4521 -0.857 -1.137", "Al -5.6361 -2.5711 -5.2074", "Al -2.6559 -0.857 -4.2984", "Al -3.4323 -2.5711 -2.046", "Au -4.3635 -0.857 -0.1241", "Au -1.7247 -2.5711 -6.2203", "Au -5.0217 -0.857 -3.1554", "Au -1.0665 -2.5711 -3.189"], "supercell, in primitive vectors": [[4, 0, 0], [0, -1, -2], [-2, 2, 0]]}, "the jump's two sites, Å": [[-0.4521, -0.857, -1.137], [-0.4521, -4.2852, -1.137]], "the atom and its nearest at the start, from its first site": ["Al -0.03 -0.056 0.022", "Au -1.521 -1.769 1.248", "Au -1.523 1.74 1.237", "Au 2.399 -0.008 1.047", "Au -0.604 -1.689 -2.015", "Au 1.757 0.009 -1.996", "Au -0.621 1.701 -2.047", "Al 0.864 -1.813 2.174", "Al 0.883 1.718 2.264", "Al 0.008 3.427 -0.015", "Al -2.949 -1.743 -0.899", "Al -2.99 1.713 -0.918", "Al 3.311 -1.726 -0.884", "Al -2.192 -0.016 -3.167", "Al 3.341 1.714 -0.89", "Al -2.429 -0.005 3.13", "Au -3.923 0.024 0.997", "Au 1.733 -3.422 -1.987", "Au 2.483 -3.428 1.025", "Au 2.414 3.426 1.026", "Au 1.755 3.43 -2.014"], "the atom and its nearest at the top, from its first site": ["Al 0.386 -2.333 -0.101", "Au -0.613 -1.715 -2.289", "Au -1.536 -1.701 1.405", "Au 2.448 -3.389 1.057", "Au 1.768 -3.444 -2.06", "Al 0.885 -1.639 2.413", "Al 3.369 -1.725 -0.924", "Au 2.428 -0.092 1.001", "Au 1.729 -0.031 -1.977", "Al -2.805 -1.706 -0.872", "Au -0.618 -5.135 -2.031", "Al 0.87 -5.074 2.197", "Au -1.53 -5.091 1.261", "Al 3.338 -5.119 -0.886", "Al 1.189 -1.686 -4.147", "Al -2.214 -3.461 -3.191", "Al -2.954 -5.106 -0.894", "Al -0.025 -6.769 0.005", "Al -2.453 -3.431 3.177", "Al 0.871 1.592 2.171"]}, "run_times": ["r²SCAN relaxation of the perfect crystal (8 atoms): 69 s on 8 vCPUs (AMD EPYC).", "r²SCAN relaxations and nudged elastic band in the DFT code (127 atoms): 9,263 s on 16 vCPUs (Intel Xeon).", "r²SCAN single points along a jump, with their models in local orbitals, in the DFT code (127 atoms): 3,405 s on 32 vCPUs (AMD EPYC).", "PBEsol stresses of the perfect crystal, for its volume, in the DFT code (8 atoms): 136 s on 8 vCPUs (AMD EPYC).", "PBEsol single points along a jump, with their models in local orbitals, in the DFT code (127 atoms): 2,767 s on 32 vCPUs (AMD EPYC).", "RPBE stresses of the perfect crystal, for its volume, in the DFT code (8 atoms): 139 s on 8 vCPUs (AMD EPYC).", "RPBE single points along a jump, with their models in local orbitals, in the DFT code (127 atoms): 2,298 s on 32 vCPUs (AMD EPYC).", "LAK stresses of the perfect crystal, for its volume, in the DFT code (8 atoms): 95 s on 8 vCPUs (Intel Xeon).", "LAK single points along a jump, with their models in local orbitals, in the DFT code (127 atoms): 7,220 s on 32 vCPUs (Intel Xeon).", "r²SCAN residual resistivity in the DFT code (127 atoms): 911 s on 16 vCPUs (Intel Xeon)."]}